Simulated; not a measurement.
{"formula": "Ac5Zr2O12", "space_group": "C2/m", "property": "relaxed structure and formation energy", "method": {"name": "r²SCAN", "program": "dft", "known_error": "On oxides and halides in our tests, it missed measured formation enthalpies by 0.07 eV per atom and volumes by 1% on average."}, "notes": ["A learned potential took the relaxation's first steps, and DFT finished it. No distortion of lower symmetry was looked for, except any that an order of spins or orbitals brings, so the crystal may be unstable against one.", "The values with spin–orbit coupling rest on a further run, with no atom moved and the spins started along c. All the others leave it out.", "The hull is built from a list of measured and predicted phases of these elements, in the same method. Most of those were relaxed by a learned potential and then loosely by DFT, which in a few left the potential's cell as it was.", "In our tests the cohesive energies of 22 transition metals missed by 0.4 eV per atom on average, and a compound carries its elements' errors in proportion.", "The states at the Fermi level are averaged over about 0.1 eV.", "A label such as Ac1 counts that element's sites, in the structure's order.", "The formation energy is relative to fcc Ac, ω-Zr (lower in r²SCAN than its usual form) and O₂ molecules.", "Our list of phases has no other structure of this formula, so none was compared.", "Actinium has no stable isotope, so this crystal is radioactive.", "r²SCAN can give a metal moments that are too large, or that the real one lacks, and can choose the wrong order."], "caution": "Some of these results are doubtful; see the notes after them.", "values": {"formation_energy_eV_per_atom": -3.568, "energy_above_hull_meV_per_atom": 50, "cohesive_energy_eV_per_atom": 6.89, "band_gap_eV": 0.0, "states_at_fermi_level_per_eV_per_atom": 0.42, "unenhanced_sommerfeld_coefficient_mJ_per_K2_per_mol_of_atoms": 0.99, "density_g_per_cm3": 7.56, "volume_Å3_per_atom": 17.45, "magnetic_order": "ferromagnetic", "kind_of_order_is_decided_in_this_method": false, "net_moment_μB_per_formula_unit": 1.0, "formation_energy_with_spin_orbit_eV_per_atom": -3.57, "band_gap_with_spin_orbit_eV": 0.0, "states_at_fermi_level_with_spin_orbit_per_eV_per_atom": 0.56, "dimensions_of_bonding": 3, "is_polar": false, "nearest_neighbours_Å": {"Zr–O": 2.08, "Ac–O": 2.51}, "neighbours": {"Ac1": "6 O (4 at 2.56 and 2 at 2.60 Å) [AcO₆ octahedron, angles 77 to 103°]", "Ac2 and Ac3": "7 O at 2.51 to 2.60 Å", "Zr": "6 O (2 at 2.08, 2 at 2.09 and 2 at 2.18 Å) [ZrO₆ octahedron, angles 80 to 98°]", "O1": "2 Zr at 2.09 Å (96° apart) and 1 Ac at 2.60 Å", "O2": "2 Zr at 2.18 Å (100° apart) and 2 Ac at 2.58 and 2.60 Å", "O3": "4 Ac at 2.53 to 2.60 Å", "O4": "1 Zr at 2.08 Å and 3 Ac (1 at 2.51, 1 at 2.58 and 1 at 2.59 Å)"}, "shortest_distances_of_other_pairs_Å": {"Zr–Zr": 3.11, "Ac–Zr": 3.64, "Ac–Ac": 3.86}, "lowest_mixture_of_other_formulas": [{"formula": "Ac2Zr2O7", "space_group": "Fd-3m", "share_of_atoms": 0.579, "formation_energy_eV_per_atom": -3.772, "structure_is_by_analogy": true}, {"formula": "Ac2O3", "space_group": "P-3m1", "share_of_atoms": 0.263, "formation_energy_eV_per_atom": -3.6, "structure_is_from": "the Materials Project"}, {"formula": "Ac2O2(O2)", "space_group": "C2/m", "share_of_atoms": 0.158, "formation_energy_eV_per_atom": -3.087, "structure_is_by_analogy": true}], "energy_above_that_mixture_meV_per_atom": 50}, "structure": {"cell": {"a": 13.429, "b": 6.451, "c": 8.002, "beta": 106.99}, "sites": [["Ac", "2a", 0, 0, 0], ["Ac", "4i", 0.3024, 0, 0.6587], ["Ac", "4i", 0.3083, 0, 0.1444], ["Zr", "4h", 0, 0.2409, 0.5], ["O", "4i", 0.0005, 0, 0.6748], ["O", "4i", 0.498, 0, 0.6736], ["O", "8j", 0.1559, 0.2475, 0.0768], ["O", "8j", 0.1612, 0.2698, 0.5818]], "relaxed_in": "r²SCAN", "before_relaxation": {"source": "a calculated one from the Alexandria database", "space_group": "C2/m", "cell": {"a": 13.493, "b": 6.482, "c": 8.033, "beta": 106.98}, "sites": [["Ac", "2a", 0, 0, 0], ["Ac", "4i", 0.303, 0, 0.6596], ["Ac", "4i", 0.3081, 0, 0.1439], ["Zr", "4h", 0, 0.2414, 0.5], ["O", "4i", 0.0003, 0, 0.6769], ["O", "4i", 0.4979, 0, 0.6754], ["O", "8j", 0.1555, 0.2472, 0.0762], ["O", "8j", 0.1625, 0.2699, 0.5826]]}}, "notes_on_the_results": {"notes": ["A rougher run with slight opposed spins ended close enough in energy to parallel spins that those may not be the lowest, so the kind of order isn't decided.", "Through its 6 O, Ac1 shares edges with 2 Ac, and corners with 8 Ac (Ac–O–Ac 123 to 124°) and 4 Zr. Through its 7 O, Ac2 shares edges with 6 Ac and 2 Zr, and corners with 3 Ac and 2 Zr. Through its 7 O, Ac3 shares edges with 7 Ac and 2 Zr, and corners with 3 Ac. Through its 6 O, Zr shares edges with 4 Ac and 2 Zr, and corners with 4 Ac.", "The relaxed crystal is itself among the listed phases, one from Alexandria.", "The crystal's carriers and moments are those of holes in its anions' p bands. A functional without exact exchange spreads such holes too far, and so can a hybrid on the same symmetric structure. A real crystal would probably trap them, on single anions or in bonds between two, and not be a magnetic metal."]}, "run_times": {"relaxation_and_ground_state": ["The learned potential PET-MAD, first guess at the structure, which DFT may not use (19 atoms): 12 s on 4 vCPUs (Intel Xeon).", "r²SCAN single point (19 atoms, 30 k-points, spin-polarised): 1.8 min on 4 vCPUs (Intel Xeon).", "r²SCAN single point, 17 runs: from 19 s (19 atoms, 96 k-points, light settings) to 2.9 min (19 atoms, 96 k-points, spin-polarised, light settings) on 16 vCPUs, summing to 21 min.", "r²SCAN relaxation, 2 runs (19 atoms, 135 k-points): 3.4 min (spin-polarised, 8 steps) and 3.9 min (6 steps) on 16 vCPUs.", "r²SCAN single point with band energies, 3 runs (19 atoms, 288 k-points, spin-polarised): from 2.3 min (bands at 15 k-points) to 4.0 min (bands at 206 k-points) on 16 vCPUs (Intel Xeon), summing to 9.0 min.", "r²SCAN single point with density of states (19 atoms, 75 k-points, 600-point k-mesh for the density of states, spin-polarised): 2.1 min on 16 vCPUs (Intel Xeon).", "r²SCAN+SOC single point with density of states (19 atoms, 75 k-points, 600-point k-mesh for the density of states): 18 min on 16 vCPUs (Intel Xeon).", "Together these used 16 vCPU-hours."]}}